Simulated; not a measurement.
{"formula": "RbNaGeO3", "space_group": "Pna2_1", "property": "electric field gradients and quadrupole couplings", "method": {"name": "r²SCAN", "program": "dft", "known_error": "In our tests on 74 crystals, 83 quadrupole couplings of various elements lay typically 10% from the measured ones, and within 25% four times in five, though small ones can be far off."}, "notes": ["The gradients are for atoms at rest. Vzz is the tensor's principal value of largest size. A coupling is the size of eQVzz/h, for the isotope's tabulated quadrupole moment Q (Stone, IAEA, INDC(NDS)-0833, 2021). A site's number counts its element's sites in the structure's order.", "The remaining notes are on the crystal's structure and ground state.", "The gap in r²SCAN is typically 20 to 30% too narrow, by our tests."], "caution": "Some of these results are doubtful; see the notes after them.", "structure": {"cell": {"a": 7.113, "b": 10.776, "c": 4.804}, "sites": [["Rb", "4a", 0.1207, 0.2312, 0], ["Na", "4a", 0.1253, 0.9208, 0.0129], ["Ge", "4a", 0.1232, 0.5545, 0.974], ["O", "4a", 0.0811, 0.5263, 0.6051], ["O", "4a", 0.1159, 0.7116, 0.0261], ["O", "4a", 0.1684, 0.9763, 0.5391]], "relaxed_in": "r²SCAN", "starting_structure": "a guess, made by putting other elements into another crystal's structure, and relaxing or resizing it with learned potentials"}, "values": {"sites": {"Rb": {"Vzz_1e21_V_per_m2": -3.23, "asymmetry": 0.9, "isotope": "87Rb", "quadrupole_coupling_size_MHz": 10.4, "highest_NQR_line_MHz": 5.87}, "Na": {"Vzz_1e21_V_per_m2": 0.31, "asymmetry": 0.8, "Vzz_axis": "at 60° to its shortest bond (to O)", "isotope": "23Na", "quadrupole_coupling_size_MHz": 0.77, "highest_NQR_line_MHz": 0.424}, "Ge": {"Vzz_1e21_V_per_m2": -12.0, "asymmetry": 0.89, "isotope": "73Ge", "quadrupole_coupling_size_MHz": 56.7, "highest_NQR_line_MHz": 8.83}, "O1": {"Vzz_1e21_V_per_m2": 9.38, "asymmetry": 0.71, "isotope": "17O", "quadrupole_coupling_size_MHz": 5.8, "highest_NQR_line_MHz": 1.61}, "O2": {"Vzz_1e21_V_per_m2": 10.2, "asymmetry": 0.1, "isotope": "17O", "quadrupole_coupling_size_MHz": 6.32, "highest_NQR_line_MHz": 1.89}, "O3": {"Vzz_1e21_V_per_m2": 9.56, "asymmetry": 0.09, "isotope": "17O", "quadrupole_coupling_size_MHz": 5.92, "highest_NQR_line_MHz": 1.77}}}, "ground_state": {"method": "r²SCAN", "program": "dft", "energy_above_hull_meV_per_atom": 0, "magnetic_order": "none"}, "notes_on_the_results": {"notes": ["Where the asymmetry is near 1, Vzz's sign and axis say little."]}, "run_times": {"this_property": ["r²SCAN single point with electric field gradients (24 atoms, 120 k-points): 25 s on 16 vCPUs (Intel Xeon)."]}}